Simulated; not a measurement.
{"material": "amorphous Sb₃₄Ga₁₉Te₄₇", "family": "selector and phase-change alloys", "design": {"base": "Te", "second": "Sb", "second_percent": 34, "third": "Ga", "third_percent": 19, "fourth": null, "fourth_percent": 0}, "nominal_atomic_percent": {"Ga": 19.0, "Sb": 34.0, "Te": 47.0}, "method": "One cell of this glass, which learned potentials quenched from the melt and DFT then relaxed. One cell's values scatter about the glass's. The melts were cooled under a load, which was chosen to bring six trial glasses near their measured densities. So fast a quench leaves more disorder than a real glass has, and the composition may really crystallise or unmix. VASP then calculated the cells in r²SCAN+rVV10 at one k-point, without spin. A cell counts as relaxed if no force is over 0.15 eV/Å. A learned potential proposes how the ions follow a strain or a field, and directions in which it slides are pinned. That can leave one cell's modulus a fifth too high. The moduli are Voigt's averages, an upper bound. Neighbours are counted within 0.4 Å of the sum of their covalent radii but not across four-membered rings, and their means are over the atoms. The mean bond length averages each kind of bond's median. The formation energy is from the elements' crystals and molecules, whose runs had their own cutoff and k-meshes, with no correction. The electrons' responses are plain r²SCAN's. The spectrum is of independent electrons on a finer mesh, with the empty bands raised by HSE06's shift. Tauc's line is fitted where α is 100,000 to 400,000 per cm. The index is at 1550 nm, from that spectrum alone. The index leaves out the defects' absorption, below the Tauc gap or under 0.25 eV in r²SCAN. A nearly gapless cell's index can be a fifth from the others'.", "check_against_measurements": {"summary": "Against measurements on chalcogenide films and glasses, this method's mean error, and its root-mean-square error in a change, were: density 3% low and 4% (32 cases, and 1 with no value); Young's modulus 14% low and 20% (32 cases); index 7% high and 11% (18 cases); dielectric constant κ 4% high and 24% (8 cases, and 2 with no value); Tauc gap 22% low and 29% (27 cases). Over amorphous materials of all sorts, they were 1% high and 2% for 50 bond lengths, and 1% high and 13% for 53 coordination numbers. Between like materials the Tauc gap did no better than predicting no change. There were too few cases to judge dielectric constant κ. No formation energy or thermal conductivity was compared.", "properties": {"density": {"bar": "met", "least_change_taken_as_resolved": "10%"}, "Young's modulus": {"bar": "missed, with an error in a change of 20%, against a bar of 13% and 44% for predicting no change", "least_change_taken_as_resolved": "22%"}, "refractive index": {"bar": "missed, with an error in a change of 11%, against a bar of 3.5% and 22% for predicting no change", "least_change_taken_as_resolved": "13%"}, "mean bond length": {"bar": "missed, with an error in a change of 2.7% among films, against a bar of 2% and 22% for predicting no change", "least_change_taken_as_resolved": "4%"}, "mean coordination number": {"bar": "missed, with an error in a change of 13% (15% among films), against a bar of 10% and 69% for predicting no change", "least_change_taken_as_resolved": "17%"}}, "failed": {"Tauc gap, between like materials": "an error in a change of 29%, against a bar of 9% and 24% for predicting no change"}}, "atoms_in_the_cell": {"Ga": 19, "Sb": 35, "Te": 48}, "density_g_per_cm3": 5.681, "youngs_modulus_gpa": 25.374, "mean_coordination": 3.059, "mean_bond_length_angstrom": 2.792, "formation_energy_ev_per_atom": -0.092, "bulk_modulus_gpa": 20.104, "shear_modulus_gpa": 9.838, "failures": [], "structure_from_the_learned_potential": {"cubic_cell_side_angstrom": 14.861, "positions_angstrom": {"Ga": [[1.516, 12.534, 5.392], [1.308, 8.099, 12.327], [1.936, 13.777, 1.392], [5.096, 10.185, 12.309], [3.814, 5.787, 3.77], [3.02, 9.585, 2.897], [12.511, 12.146, 0.026], [2.105, 6.097, 0.474], [13.7, 7.175, 6.822], [1.921, 1.937, 3.004], [7.034, 2.711, 12.154], [7.421, 13.229, 7.264], [3.706, 12.253, 7.782], [12.565, 11.235, 6.836], [9.56, 11.968, 4.209], [11.638, 4.448, 6.363], [9.978, 3.944, 2.723], [9.331, 4.8, 13.899], [10.905, 0.62, 2.098]], "Sb": [[13.548, 1.135, 5.023], [5.845, 4.019, 7.691], [8.583, 0.576, 11.936], [10.443, 11.815, 10.517], [11.948, 7.705, 3.711], [14.458, 13.307, 10.087], [8.886, 8.703, 12.794], [11.432, 2.911, 13.336], [6.802, 10.504, 1.313], [3.636, 7.928, 6.747], [2.852, 0.995, 9.256], [2.568, 1.613, 13.645], [4.958, 1.4, 0.424], [13.481, 8.841, 0.461], [1.395, 4.526, 8.736], [14.284, 4.489, 11.066], [6.966, 11.487, 10.852], [13.072, 0.497, 13.325], [14.474, 12.171, 12.959], [6.498, 7.605, 0.817], [9.816, 7.702, 5.653], [10.165, 5.908, 11.626], [12.838, 11.093, 2.418], [8.904, 1.489, 9.217], [6.265, 8.556, 5.547], [13.84, 4.34, 13.978], [5.989, 14.268, 11.421], [4.928, 7.694, 9.45], [4.488, 11.365, 14.683], [1.01, 9.938, 14.243], [8.286, 1.351, 4.972], [4.031, 4.923, 9.963], [4.418, 2.013, 11.518], [11.504, 3.573, 10.554], [12.328, 6.707, 13.443]], "Te": [[12.886, 10.707, 9.386], [0.919, 7.262, 8.365], [11.95, 10.455, 12.907], [14.16, 13.465, 6.64], [1.886, 10.507, 7.052], [10.091, 10.166, 2.336], [13.809, 7.4, 11.136], [12.394, 2.203, 7.391], [5.792, 2.46, 4.878], [5.084, 10.762, 3.815], [1.122, 2.486, 5.391], [3.909, 0.074, 2.714], [13.765, 9.363, 5.315], [8.986, 9.235, 10.026], [3.255, 4.083, 1.836], [6.18, 7.748, 12.621], [2.265, 13.602, 13.637], [9.885, 6.13, 1.267], [3.501, 4.963, 6.247], [9.876, 13.6, 8.103], [2.411, 5.731, 12.8], [9.302, 4.501, 5.209], [3.437, 14.155, 6.049], [6.144, 13.799, 14.425], [11.474, 13.762, 3.978], [1.212, 11.635, 2.839], [7.776, 4.173, 10.135], [3.671, 8.329, 0.632], [0.405, 1.34, 10.671], [1.959, 7.623, 4.244], [10.843, 14.146, 14.667], [6.877, 4.139, 14.304], [2.9, 9.612, 10.809], [6.257, 0.448, 8.457], [6.336, 6.463, 3.637], [8.483, 1.733, 2.142], [12.335, 2.822, 2.409], [7.11, 6.591, 7.697], [13.56, 5.437, 4.84], [6.056, 11.059, 7.934], [11.323, 6.699, 7.933], [11.971, 14.542, 10.815], [8.323, 11.365, 13.546], [0.041, 0.689, 1.622], [9.995, 10.573, 6.476], [7.319, 13.383, 4.586], [14.718, 6.566, 1.677], [2.998, 13.155, 10.138]]}}, "structure_relaxed_by_dft": {"cubic_cell_side_angstrom": 15.071, "positions_angstrom": {"Ga": [[1.589, 12.622, 5.388], [1.181, 8.135, 12.511], [2.032, 13.998, 1.401], [5.032, 10.284, 12.514], [3.784, 5.944, 3.774], [3.061, 9.682, 2.772], [11.69, 11.985, 0.52], [2.053, 6.131, 0.54], [14.001, 7.24, 7.02], [2.062, 2.024, 3.031], [7.05, 2.664, 12.288], [7.505, 13.498, 7.387], [3.812, 12.593, 7.834], [12.879, 11.387, 6.96], [9.741, 12.29, 4.299], [11.886, 4.456, 6.423], [10.132, 4.029, 2.814], [9.672, 4.761, 14.111], [10.94, 0.676, 2.294]], "Sb": [[13.881, 1.135, 4.949], [6.051, 4.422, 8.049], [8.695, 0.545, 12.029], [9.782, 12.176, 10.779], [12.349, 7.786, 3.884], [14.561, 12.791, 10.496], [9.042, 8.82, 12.828], [11.743, 2.807, 13.518], [6.826, 10.567, 1.247], [3.634, 8.073, 6.794], [2.92, 1.363, 9.5], [2.49, 1.527, 13.838], [4.98, 1.412, 0.269], [13.523, 8.929, 0.603], [1.719, 4.766, 8.612], [14.567, 4.218, 10.857], [6.847, 11.812, 11.058], [13.131, 0.233, 13.69], [14.419, 12.129, 13.366], [6.444, 7.695, 0.747], [10.114, 7.753, 5.802], [10.609, 5.891, 11.876], [13.19, 11.239, 2.555], [8.966, 1.478, 9.304], [6.284, 8.737, 5.571], [14.385, 4.194, 13.765], [6.026, 14.563, 11.504], [4.984, 8.113, 9.426], [4.583, 11.649, 14.823], [0.864, 9.897, 14.481], [8.276, 1.392, 5.06], [4.181, 5.408, 10.164], [4.32, 2.472, 11.818], [11.701, 3.448, 10.747], [12.829, 6.601, 13.566]], "Te": [[12.907, 10.755, 9.511], [0.985, 7.427, 8.598], [11.929, 10.71, 13.319], [14.453, 13.559, 6.64], [2.087, 10.713, 7.163], [10.23, 10.536, 2.348], [14.032, 7.542, 11.21], [12.622, 2.171, 7.349], [5.768, 2.392, 5.118], [5.154, 10.873, 3.681], [1.225, 2.539, 5.431], [4.058, 0.17, 2.647], [14.094, 9.423, 5.523], [9.411, 9.366, 10.094], [3.37, 4.161, 1.842], [6.309, 7.941, 12.724], [2.222, 13.734, 13.845], [10.096, 6.137, 1.281], [3.714, 5.032, 6.249], [9.953, 13.732, 8.31], [2.188, 5.73, 13.052], [9.519, 4.639, 5.316], [3.531, 14.27, 5.886], [6.28, 14.009, 14.597], [11.534, 14.165, 4.248], [1.284, 11.798, 2.794], [7.969, 4.174, 10.306], [3.621, 8.375, 0.496], [0.368, 1.407, 10.737], [1.953, 7.794, 4.136], [10.754, 14.383, 15.064], [7.218, 4.108, 14.465], [2.872, 9.681, 11.053], [6.328, 0.506, 8.605], [6.31, 6.622, 3.631], [8.547, 1.893, 2.249], [12.471, 2.833, 2.493], [7.34, 6.964, 7.837], [13.843, 5.533, 4.966], [6.165, 11.353, 8.101], [11.59, 6.691, 8.074], [12.336, 14.516, 11.112], [8.374, 11.469, 13.661], [0.178, 0.734, 1.721], [10.304, 10.761, 6.45], [7.416, 13.597, 4.695], [14.78, 6.47, 1.54], [3.102, 13.68, 10.119]]}}, "run_times": ["melt and quench on a learned NEP in LAMMPS, and an anneal on PET-MAD-S 1.6, 6 runs (98 to 102 atoms): 1,170 to 1,525 s each on 4 vCPUs (AMD EPYC).", "r²SCAN+rVV10 relaxation in VASP, 6 runs (98 to 102 atoms): 508 to 2,752 s each on 16 vCPUs (AMD EPYC, Intel Xeon).", "r²SCAN response to a field in VASP, 2 runs (98 to 102 atoms): 6,618 to 11,817 s each on 16 vCPUs (AMD EPYC, Intel Xeon).", "r²SCAN+rVV10 elastic constants in VASP, 6 runs (98 to 102 atoms): 1,308 to 1,685 s each on 16 vCPUs (AMD EPYC).", "HSE06 levels in VASP, 4 runs (98 to 102 atoms): 156 to 286 s each on 16 vCPUs (AMD EPYC, Intel Xeon).", "r²SCAN optical spectrum in VASP, 4 runs (98 to 102 atoms): 421 to 929 s each on 16 vCPUs (AMD EPYC, Intel Xeon).", "r²SCAN response to a field in VASP, with no result, 2 runs: 120 to 10,748 s each on 16 vCPUs (AMD EPYC, Intel Xeon).", "r²SCAN+rVV10 force constants in VASP (102 atoms): 1,179 s on 16 vCPUs (AMD EPYC)."]}